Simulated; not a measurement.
{"formula": "Rb2HgU3Se8", "space_group": "P1", "property": "magnetic ground state among collinear orders", "method": {"name": "r²SCAN+rVV10", "program": "dft", "known_error": "On compounds of Ce, Yb and the actinides in our tests, it told rightly whether a magnet has a net moment or is an antiferromagnet in 29 of 41, and gave moments to 30 of 43 that have no magnetic order. Its competing phases and elements may have used any of our builds. Put on one zero, their energies agreed within 0.13 meV per atom in nine of ten, but about one magnetic run in fifty ended in another state."}, "notes": ["The moments are spins alone, and a site's is that within a sphere whose radius is about 0.4 of its atom's shortest bond.", "A label such as U1 counts that element's sites, in the structure's order.", "The values with spin–orbit coupling rest on a further run, with no atom moved and the spins started along c. All the others leave it out. A small change in an actinide's spin doesn't show that the coupling matters little.", "A partly filled 5f shell has several states in r²SCAN, and a calculation can end in one that is up to 0.1 eV per atom above the lowest, with another gap and another ranking of the magnetic orders. An order of the 5f electrons can distort a crystal far more here than it really does: in our tests it strained a cubic one by 3.5%.", "The moments on uranium are the spins alone, without the orbital moment, which opposes the spin and is usually as large or larger. The real moments on uranium, and their order, may be quite different, or they may vanish.", "r²SCAN puts the filled 5f levels of uranium too high and the empty ones too low, so the real gap may be much wider than r²SCAN's.", "The ground state's two gaps alone don't show whether spin–orbit coupling has inverted the bands."], "caution": "Some of these results are doubtful; see the notes after them.", "structure": {"cell": {"a": 8.212, "b": 8.329, "c": 8.535, "alpha": 73.81, "beta": 89.4, "gamma": 60.78}, "sites": [["Rb", "1a", 0, 0, 0], ["Rb", "1a", 0.3425, 0.3253, 0.0235], ["Hg", "1a", 0.5032, 0.8968, 0.9406], ["U", "1a", 0.4337, 0.6368, 0.4935], ["U", "1a", 0.9279, 0.1399, 0.4908], ["U", "1a", 0.9321, 0.6352, 0.4938], ["Se", "1a", 0.1141, 0.2505, 0.6672], ["Se", "1a", 0.1245, 0.7412, 0.6873], ["Se", "1a", 0.2156, 0.5652, 0.3067], ["Se", "1a", 0.2242, 0.0308, 0.3169], ["Se", "1a", 0.6353, 0.2434, 0.6714], ["Se", "1a", 0.6575, 0.6949, 0.6835], ["Se", "1a", 0.7405, 0.5354, 0.3021], ["Se", "1a", 0.7464, 0.0223, 0.3171]], "relaxed_in": "r²SCAN+rVV10", "starting_structure": "a calculated one from the Alexandria database"}, "values": {"magnetic_order": "ferrimagnetic", "kind_of_order_is_decided_in_this_method": false, "net_moment_μB_per_formula_unit": 2.0, "magnetisation_T": 0.048, "site_moments_μB": {"U1": 1.84, "U2": 1.55, "U3": -1.35, "Se4": -0.1, "Se5": -0.11}, "with_spin_orbit": {"sizes_of_spin_moments_μB": {"U": {"from": 1.2, "to": 1.66}}, "net_spin_moment_μB_per_formula_unit": 1.84}, "without_it_on_the_same_k_points": {"sizes_of_spin_moments_μB": {"U": {"from": 1.36, "to": 1.83}}, "net_spin_moment_μB_per_formula_unit": 2.0}}, "ground_state": {"method": "r²SCAN+rVV10", "program": "dft", "energy_above_hull_meV_per_atom": 116}, "notes_on_the_results": {"notes": ["By their coarse meshes of k-points, the list's energies can be several meV off.", "The runs in the list of orders had another structure, spin state or filling of the orbitals than the ground state, so their energies don't measure the coupling of its spins.", "The crystal's relaxation began in space group R3m with 14 atoms in the primitive cell, and didn't keep that symmetry.", "The magnetic order is undecided, since the lowest states are too close to rank with confidence. One of them has a net moment of 4.0 μB per formula unit, and the values are for another. Spins are opposed in all of the U1–U3 pairs at 4.09 Å and in all at 4.13 Å.", "This is the lowest state found from 13 collinear starts. The list's distances and energies, per U, are from rougher runs with fewer k-points, on one structure from earlier in the search, far from the final one. With the two compared states relaxed and with the full k-points, this state lies 0.8 meV per U below parallel spins. The order that is lowest in the list ends 1.4 meV per U above this one. The list leaves out further states, from −1.2 up.", "Parallel spins gain 80 meV per U by a distortion that changes the crystal's symmetry, to which an opposed order led, and the comparison allows for that. Much of that gain may come from another filling of the f orbitals, and not from the atoms' moves."]}}